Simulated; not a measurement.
{"series": "on several surfaces: SiHCl₃ binds at X–H and loses Cl as HCl", "what_changes": "the surface", "about": "These values are gathered from the members' own records, and the series may have further members that aren't given here. A pair of members is compared in the methods that have both. The methods disagree on it if two put it in opposite orders, each by more than any stated margin, and it's otherwise too close to tell if one is within that margin. Signs are counted likewise. A percentage is null where the mean size is within the margin. Agreement between methods doesn't show that they're right.", "quantities": [{"quantity": "the barrier from the lowest earlier minimum on the surface to the saddle, in eV", "methods_and_checks": [{"for": ["Si(100)-(2×1), with one H on each dimer atom"], "about": "Plane-wave PAW DFT on slabs in the DFT code, with no zero-point terms. A learned potential proposed the structures, r²SCAN+rVV10 converged them, and any other method is a single point on those. This sort of step hasn't been checked against measurements. Where 17 of our saddles' energies from the gas were set against experiments, mostly for small molecules on silicon and metals, r²SCAN+rVV10 was off by 0.38 eV on average (70% of their mean size), and too low in 16. On the same structures the error was 0.30 eV (55%) in rev-vdW-DF2, 0.28 eV (51%) in RPBE. RPBE has no dispersion term, so can put a state that dispersion binds, as it does a large adsorbed molecule, far too high. The methods' agreement is therefore also counted without it. A value “on a cluster” is a hybrid's on the slab, corrected to the named method on a cluster that is cut from it, and so isn't independent of that hybrid's."}, {"for": ["amorphous SiO₂ with 4.1 OH per nm²", "α-cristobalite SiO₂(101) with 4.9 single silanols per nm²", "β-Si₃N₄(0001) with 6.0 NH₂ and 6.0 NH per nm²"], "about": "Plane-wave PAW DFT on slabs in the DFT code, with no zero-point terms. A learned potential proposed the structures, r²SCAN+rVV10 converged them, and any other method is a single point on those. This sort of step missed our check against measurements. Against 4 measured apparent activation energies, of silanes with silica's OH and of water with Al–CH₃, with zero-point terms added, r²SCAN+rVV10 was off by 0.27 eV on average (31% of their mean size), and too low in 2. On the same structures the error was 0.26 eV (30%) in HSE06-D3(BJ), 0.28 eV (33%) in rev-vdW-DF2, 0.48 eV (56%) in RPBE. Of 5 differences over 0.3 eV between those cases, r²SCAN+rVV10 had the right sign in 3, and was off by 0.45 eV (55%) on average. One reference was measured in supercritical CO₂, and one is our slope through two measured rates. No barrier of a metal precursor, or on a nitride, was checked. As a rough test of energies, one molecule's ligand exchanges in r²SCAN+rVV10 released this share of a whole cycle's measured heat, which includes the film's condensation: 72% for Al₂O₃. RPBE has no dispersion term, so can put a state that dispersion binds, as it does a large adsorbed molecule, far too high. The methods' agreement is therefore also counted without it. A value “on a cluster” is a hybrid's on the slab, corrected to the named method on a cluster that is cut from it, and so isn't independent of that hybrid's."}, {"for": ["hydroxylated α-Al₂O₃(0001), with 15.3 bridging OH per nm²"], "about": "Plane-wave PAW DFT on slabs in the DFT code, with no zero-point terms. A learned potential proposed the structures, r²SCAN+rVV10 converged them, and any other method is a single point on those. This sort of step missed our check against measurements. Against 4 measured apparent activation energies, of silanes with silica's OH and of water with Al–CH₃, with zero-point terms added, r²SCAN+rVV10 was off by 0.27 eV on average (31% of their mean size), and too low in 2. On the same structures the error was 0.26 eV (30%) in HSE06-D3(BJ), 0.28 eV (33%) in rev-vdW-DF2, 0.48 eV (56%) in RPBE. Of 5 differences over 0.3 eV between those cases, r²SCAN+rVV10 had the right sign in 3, and was off by 0.45 eV (55%) on average. One reference was measured in supercritical CO₂, and one is our slope through two measured rates. No barrier of a metal precursor, or on a nitride, was checked. As a rough test of energies, one molecule's ligand exchanges in r²SCAN+rVV10 released this share of a whole cycle's measured heat, which includes the film's condensation: 72% for Al₂O₃. RPBE has no dispersion term, so can put a state that dispersion binds, as it does a large adsorbed molecule, far too high. The methods' agreement is therefore also counted without it."}], "members": [{"member": "Si(100)-(2×1), with one H on each dimer atom", "r²SCAN+rVV10": 1.91, "CCSD(T) on a cluster": 2.14, "HSE06-D3(BJ)": 1.87, "rev-vdW-DF2": 1.78, "RPBE": 2.38, "ωB97M-V": 2.1}, {"member": "amorphous SiO₂ with 4.1 OH per nm²", "note": "It lies at whichever site of one amorphous patch its own search chose, so a difference from another member can be that of their sites.", "r²SCAN+rVV10": 0.76, "CCSD(T) on a cluster": 0.92, "HSE06-D3(BJ)": 0.92, "rev-vdW-DF2": 0.8, "RPBE": 0.83, "ωB97M-V": 0.85}, {"member": "hydroxylated α-Al₂O₃(0001), with 15.3 bridging OH per nm²", "r²SCAN+rVV10": 0.53, "HSE06-D3(BJ)": 0.48, "rev-vdW-DF2": 0.52, "RPBE": 0.91, "ωB97M-V": 0.54}, {"member": "α-cristobalite SiO₂(101) with 4.9 single silanols per nm²", "r²SCAN+rVV10": 0.74, "CCSD(T) on a cluster": 0.86, "HSE06-D3(BJ)": 0.79, "rev-vdW-DF2": 0.79, "RPBE": 0.96, "ωB97M-V": 0.79}, {"member": "β-Si₃N₄(0001) with 6.0 NH₂ and 6.0 NH per nm²", "note": "Its own record lists a doubt. A deeper minimum, in which a bond had already parted, isn't counted.", "r²SCAN+rVV10": 0.38, "CCSD(T) on a cluster": 0.6, "HSE06-D3(BJ)": 0.32, "rev-vdW-DF2": 0.31, "RPBE": 0.35, "ωB97M-V": 0.6}], "agreement": {"margin": 0.03, "all methods but CCSD(T) on a cluster and RPBE": {"on_each_member's_sign": {"agree": 5, "disagree": 0}, "on_each_pair's_order": {"agree": 8, "disagree": 1, "too_close_to_tell": 1}}, "all methods": {"on_each_member's_sign": {"agree": 5, "disagree": 0}, "on_each_pair's_order": {"agree": 7, "disagree": 3}}, "HSE06-D3(BJ) against r²SCAN+rVV10": {"on_each_member's_sign": {"agree": 5, "disagree": 0}, "on_each_pair's_order": {"agree": 9, "disagree": 0, "too_close_to_tell": 1}, "mean_difference": 0.012, "mean_absolute_difference_as_percent_of_the_mean_size": 8.3, "mean_absolute_difference_in_changes_between_members_as_percent_of_their_mean_size": 16.4}, "rev-vdW-DF2 against r²SCAN+rVV10": {"on_each_member's_sign": {"agree": 5, "disagree": 0}, "on_each_pair's_order": {"agree": 9, "disagree": 0, "too_close_to_tell": 1}, "mean_difference": -0.024, "mean_absolute_difference_as_percent_of_the_mean_size": 6.9, "mean_absolute_difference_in_changes_between_members_as_percent_of_their_mean_size": 14.3}, "ωB97M-V against r²SCAN+rVV10": {"on_each_member's_sign": {"agree": 5, "disagree": 0}, "on_each_pair's_order": {"agree": 8, "disagree": 1, "too_close_to_tell": 1}, "mean_difference": 0.112, "mean_absolute_difference_as_percent_of_the_mean_size": 13.0, "mean_absolute_difference_in_changes_between_members_as_percent_of_their_mean_size": 17.0}, "RPBE against r²SCAN+rVV10": {"on_each_member's_sign": {"agree": 5, "disagree": 0}, "on_each_pair's_order": {"agree": 8, "disagree": 1, "too_close_to_tell": 1}, "mean_difference": 0.222, "mean_absolute_difference_as_percent_of_the_mean_size": 27.1, "mean_absolute_difference_in_changes_between_members_as_percent_of_their_mean_size": 39.8}, "CCSD(T) on a cluster against r²SCAN+rVV10": {"on_each_member's_sign": {"agree": 4, "disagree": 0}, "on_each_pair's_order": {"agree": 5, "disagree": 0, "too_close_to_tell": 1}, "mean_difference": 0.183, "mean_absolute_difference_as_percent_of_the_mean_size": 19.3, "mean_absolute_difference_in_changes_between_members_as_percent_of_their_mean_size": 8.5}}}, {"quantity": "the largest rise on the whole way from the reactants to the products, any desorption included, in eV", "methods_and_checks": [{"for": ["Si(100)-(2×1), with one H on each dimer atom"], "about": "Plane-wave PAW DFT on slabs in the DFT code, with no zero-point terms. A learned potential proposed the structures, r²SCAN+rVV10 converged them, and any other method is a single point on those. This sort of step hasn't been checked against measurements. Where 17 of our saddles' energies from the gas were set against experiments, mostly for small molecules on silicon and metals, r²SCAN+rVV10 was off by 0.38 eV on average (70% of their mean size), and too low in 16. On the same structures the error was 0.30 eV (55%) in rev-vdW-DF2, 0.28 eV (51%) in RPBE. RPBE has no dispersion term, so can put a state that dispersion binds, as it does a large adsorbed molecule, far too high. The methods' agreement is therefore also counted without it. A value “on a cluster” is a hybrid's on the slab, corrected to the named method on a cluster that is cut from it, and so isn't independent of that hybrid's."}, {"for": ["amorphous SiO₂ with 4.1 OH per nm²", "α-cristobalite SiO₂(101) with 4.9 single silanols per nm²", "β-Si₃N₄(0001) with 6.0 NH₂ and 6.0 NH per nm²"], "about": "Plane-wave PAW DFT on slabs in the DFT code, with no zero-point terms. A learned potential proposed the structures, r²SCAN+rVV10 converged them, and any other method is a single point on those. This sort of step missed our check against measurements. Against 4 measured apparent activation energies, of silanes with silica's OH and of water with Al–CH₃, with zero-point terms added, r²SCAN+rVV10 was off by 0.27 eV on average (31% of their mean size), and too low in 2. On the same structures the error was 0.26 eV (30%) in HSE06-D3(BJ), 0.28 eV (33%) in rev-vdW-DF2, 0.48 eV (56%) in RPBE. Of 5 differences over 0.3 eV between those cases, r²SCAN+rVV10 had the right sign in 3, and was off by 0.45 eV (55%) on average. One reference was measured in supercritical CO₂, and one is our slope through two measured rates. No barrier of a metal precursor, or on a nitride, was checked. As a rough test of energies, one molecule's ligand exchanges in r²SCAN+rVV10 released this share of a whole cycle's measured heat, which includes the film's condensation: 72% for Al₂O₃. RPBE has no dispersion term, so can put a state that dispersion binds, as it does a large adsorbed molecule, far too high. The methods' agreement is therefore also counted without it. A value “on a cluster” is a hybrid's on the slab, corrected to the named method on a cluster that is cut from it, and so isn't independent of that hybrid's."}, {"for": ["hydroxylated α-Al₂O₃(0001), with 15.3 bridging OH per nm²"], "about": "Plane-wave PAW DFT on slabs in the DFT code, with no zero-point terms. A learned potential proposed the structures, r²SCAN+rVV10 converged them, and any other method is a single point on those. This sort of step missed our check against measurements. Against 4 measured apparent activation energies, of silanes with silica's OH and of water with Al–CH₃, with zero-point terms added, r²SCAN+rVV10 was off by 0.27 eV on average (31% of their mean size), and too low in 2. On the same structures the error was 0.26 eV (30%) in HSE06-D3(BJ), 0.28 eV (33%) in rev-vdW-DF2, 0.48 eV (56%) in RPBE. Of 5 differences over 0.3 eV between those cases, r²SCAN+rVV10 had the right sign in 3, and was off by 0.45 eV (55%) on average. One reference was measured in supercritical CO₂, and one is our slope through two measured rates. No barrier of a metal precursor, or on a nitride, was checked. As a rough test of energies, one molecule's ligand exchanges in r²SCAN+rVV10 released this share of a whole cycle's measured heat, which includes the film's condensation: 72% for Al₂O₃. RPBE has no dispersion term, so can put a state that dispersion binds, as it does a large adsorbed molecule, far too high. The methods' agreement is therefore also counted without it."}], "members": [{"member": "Si(100)-(2×1), with one H on each dimer atom", "r²SCAN+rVV10": 1.91, "CCSD(T) on a cluster": 2.14, "HSE06-D3(BJ)": 1.87, "rev-vdW-DF2": 1.78, "RPBE": 2.62, "ωB97M-V": 2.1}, {"member": "amorphous SiO₂ with 4.1 OH per nm²", "note": "It lies at whichever site of one amorphous patch its own search chose, so a difference from another member can be that of their sites.", "r²SCAN+rVV10": 0.76, "CCSD(T) on a cluster": 0.92, "HSE06-D3(BJ)": 0.92, "rev-vdW-DF2": 0.8, "RPBE": 1.15, "ωB97M-V": 0.85}, {"member": "hydroxylated α-Al₂O₃(0001), with 15.3 bridging OH per nm²", "r²SCAN+rVV10": 0.67, "HSE06-D3(BJ)": 0.68, "rev-vdW-DF2": 0.63, "RPBE": 1.13, "ωB97M-V": 0.54}, {"member": "α-cristobalite SiO₂(101) with 4.9 single silanols per nm²", "r²SCAN+rVV10": 0.74, "CCSD(T) on a cluster": 0.86, "HSE06-D3(BJ)": 0.79, "rev-vdW-DF2": 0.79, "RPBE": 1.15, "ωB97M-V": 0.79}, {"member": "β-Si₃N₄(0001) with 6.0 NH₂ and 6.0 NH per nm²", "note": "Its own record lists a doubt. A deeper minimum, in which a bond had already parted, isn't counted.", "r²SCAN+rVV10": 0.63, "CCSD(T) on a cluster": 0.6, "HSE06-D3(BJ)": 0.63, "rev-vdW-DF2": 0.51, "RPBE": 0.75, "ωB97M-V": 0.6}], "agreement": {"margin": 0.03, "all methods but CCSD(T) on a cluster and RPBE": {"on_each_member's_sign": {"agree": 5, "disagree": 0}, "on_each_pair's_order": {"agree": 8, "disagree": 1, "too_close_to_tell": 1}}, "all methods": {"on_each_member's_sign": {"agree": 5, "disagree": 0}, "on_each_pair's_order": {"agree": 6, "disagree": 1, "too_close_to_tell": 3}}, "HSE06-D3(BJ) against r²SCAN+rVV10": {"on_each_member's_sign": {"agree": 5, "disagree": 0}, "on_each_pair's_order": {"agree": 9, "disagree": 0, "too_close_to_tell": 1}, "mean_difference": 0.036, "mean_absolute_difference_as_percent_of_the_mean_size": 5.5, "mean_absolute_difference_in_changes_between_members_as_percent_of_their_mean_size": 17.0}, "rev-vdW-DF2 against r²SCAN+rVV10": {"on_each_member's_sign": {"agree": 5, "disagree": 0}, "on_each_pair's_order": {"agree": 9, "disagree": 0, "too_close_to_tell": 1}, "mean_difference": -0.04, "mean_absolute_difference_as_percent_of_the_mean_size": 8.1, "mean_absolute_difference_in_changes_between_members_as_percent_of_their_mean_size": 19.6}, "ωB97M-V against r²SCAN+rVV10": {"on_each_member's_sign": {"agree": 5, "disagree": 0}, "on_each_pair's_order": {"agree": 8, "disagree": 1, "too_close_to_tell": 1}, "mean_difference": 0.034, "mean_absolute_difference_as_percent_of_the_mean_size": 10.4, "mean_absolute_difference_in_changes_between_members_as_percent_of_their_mean_size": 28.7}, "RPBE against r²SCAN+rVV10": {"on_each_member's_sign": {"agree": 5, "disagree": 0}, "on_each_pair's_order": {"agree": 7, "disagree": 0, "too_close_to_tell": 3}, "mean_difference": 0.418, "mean_absolute_difference_as_percent_of_the_mean_size": 44.4, "mean_absolute_difference_in_changes_between_members_as_percent_of_their_mean_size": 47.2}, "CCSD(T) on a cluster against r²SCAN+rVV10": {"on_each_member's_sign": {"agree": 4, "disagree": 0}, "on_each_pair's_order": {"agree": 5, "disagree": 0, "too_close_to_tell": 1}, "mean_difference": 0.12, "mean_absolute_difference_as_percent_of_the_mean_size": 13.4, "mean_absolute_difference_in_changes_between_members_as_percent_of_their_mean_size": 21.2}}}, {"quantity": "the saddle's energy from the gas, in eV", "methods_and_checks": [{"for": ["Si(100)-(2×1), with one H on each dimer atom"], "about": "Plane-wave PAW DFT on slabs in the DFT code, with no zero-point terms. A learned potential proposed the structures, r²SCAN+rVV10 converged them, and any other method is a single point on those. This sort of step hasn't been checked against measurements. Where 17 of our saddles' energies from the gas were set against experiments, mostly for small molecules on silicon and metals, r²SCAN+rVV10 was off by 0.38 eV on average (70% of their mean size), and too low in 16. On the same structures the error was 0.30 eV (55%) in rev-vdW-DF2, 0.28 eV (51%) in RPBE. RPBE has no dispersion term, so can put a state that dispersion binds, as it does a large adsorbed molecule, far too high. The methods' agreement is therefore also counted without it. A value “on a cluster” is a hybrid's on the slab, corrected to the named method on a cluster that is cut from it, and so isn't independent of that hybrid's."}, {"for": ["amorphous SiO₂ with 4.1 OH per nm²", "α-cristobalite SiO₂(101) with 4.9 single silanols per nm²", "β-Si₃N₄(0001) with 6.0 NH₂ and 6.0 NH per nm²"], "about": "Plane-wave PAW DFT on slabs in the DFT code, with no zero-point terms. A learned potential proposed the structures, r²SCAN+rVV10 converged them, and any other method is a single point on those. This sort of step missed our check against measurements. Against 4 measured apparent activation energies, of silanes with silica's OH and of water with Al–CH₃, with zero-point terms added, r²SCAN+rVV10 was off by 0.27 eV on average (31% of their mean size), and too low in 2. On the same structures the error was 0.26 eV (30%) in HSE06-D3(BJ), 0.28 eV (33%) in rev-vdW-DF2, 0.48 eV (56%) in RPBE. Of 5 differences over 0.3 eV between those cases, r²SCAN+rVV10 had the right sign in 3, and was off by 0.45 eV (55%) on average. One reference was measured in supercritical CO₂, and one is our slope through two measured rates. No barrier of a metal precursor, or on a nitride, was checked. As a rough test of energies, one molecule's ligand exchanges in r²SCAN+rVV10 released this share of a whole cycle's measured heat, which includes the film's condensation: 72% for Al₂O₃. RPBE has no dispersion term, so can put a state that dispersion binds, as it does a large adsorbed molecule, far too high. The methods' agreement is therefore also counted without it. A value “on a cluster” is a hybrid's on the slab, corrected to the named method on a cluster that is cut from it, and so isn't independent of that hybrid's."}, {"for": ["hydroxylated α-Al₂O₃(0001), with 15.3 bridging OH per nm²"], "about": "Plane-wave PAW DFT on slabs in the DFT code, with no zero-point terms. A learned potential proposed the structures, r²SCAN+rVV10 converged them, and any other method is a single point on those. This sort of step missed our check against measurements. Against 4 measured apparent activation energies, of silanes with silica's OH and of water with Al–CH₃, with zero-point terms added, r²SCAN+rVV10 was off by 0.27 eV on average (31% of their mean size), and too low in 2. On the same structures the error was 0.26 eV (30%) in HSE06-D3(BJ), 0.28 eV (33%) in rev-vdW-DF2, 0.48 eV (56%) in RPBE. Of 5 differences over 0.3 eV between those cases, r²SCAN+rVV10 had the right sign in 3, and was off by 0.45 eV (55%) on average. One reference was measured in supercritical CO₂, and one is our slope through two measured rates. No barrier of a metal precursor, or on a nitride, was checked. As a rough test of energies, one molecule's ligand exchanges in r²SCAN+rVV10 released this share of a whole cycle's measured heat, which includes the film's condensation: 72% for Al₂O₃. RPBE has no dispersion term, so can put a state that dispersion binds, as it does a large adsorbed molecule, far too high. The methods' agreement is therefore also counted without it."}], "members": [{"member": "Si(100)-(2×1), with one H on each dimer atom", "r²SCAN+rVV10": 1.64, "CCSD(T) on a cluster": 1.79, "HSE06-D3(BJ)": 1.45, "rev-vdW-DF2": 1.49, "RPBE": 2.62, "ωB97M-V": 1.74}, {"member": "amorphous SiO₂ with 4.1 OH per nm²", "note": "It lies at whichever site of one amorphous patch its own search chose, so a difference from another member can be that of their sites.", "r²SCAN+rVV10": 0.13, "CCSD(T) on a cluster": 0.24, "HSE06-D3(BJ)": 0.14, "rev-vdW-DF2": 0.22, "RPBE": 1.15, "ωB97M-V": 0.17}, {"member": "hydroxylated α-Al₂O₃(0001), with 15.3 bridging OH per nm²", "r²SCAN+rVV10": 0.07, "HSE06-D3(BJ)": -0.1, "rev-vdW-DF2": 0.12, "RPBE": 1.13, "ωB97M-V": 0.04}, {"member": "α-cristobalite SiO₂(101) with 4.9 single silanols per nm²", "r²SCAN+rVV10": 0.32, "CCSD(T) on a cluster": 0.41, "HSE06-D3(BJ)": 0.26, "rev-vdW-DF2": 0.41, "RPBE": 1.15, "ωB97M-V": 0.34}, {"member": "β-Si₃N₄(0001) with 6.0 NH₂ and 6.0 NH per nm²", "note": "Its own record lists a doubt. A deeper minimum, in which a bond had already parted, isn't counted.", "r²SCAN+rVV10": -0.25, "CCSD(T) on a cluster": -0.09, "HSE06-D3(BJ)": -0.41, "rev-vdW-DF2": -0.2, "RPBE": 0.75, "ωB97M-V": -0.11}], "agreement": {"margin": 0.03, "all methods but CCSD(T) on a cluster and RPBE": {"on_each_member's_sign": {"agree": 4, "disagree": 1}, "on_each_pair's_order": {"agree": 10, "disagree": 0}}, "all methods": {"on_each_member's_sign": {"agree": 3, "disagree": 2}, "on_each_pair's_order": {"agree": 7, "disagree": 0, "too_close_to_tell": 3}}, "HSE06-D3(BJ) against r²SCAN+rVV10": {"on_each_member's_sign": {"agree": 4, "disagree": 1}, "on_each_pair's_order": {"agree": 10, "disagree": 0}, "mean_difference": -0.114, "mean_absolute_difference_as_percent_of_the_mean_size": 24.5, "mean_absolute_difference_in_changes_between_members_as_percent_of_their_mean_size": 12.7}, "rev-vdW-DF2 against r²SCAN+rVV10": {"on_each_member's_sign": {"agree": 5, "disagree": 0}, "on_each_pair's_order": {"agree": 10, "disagree": 0}, "mean_difference": 0.026, "mean_absolute_difference_as_percent_of_the_mean_size": 17.8, "mean_absolute_difference_in_changes_between_members_as_percent_of_their_mean_size": 12.9}, "ωB97M-V against r²SCAN+rVV10": {"on_each_member's_sign": {"agree": 5, "disagree": 0}, "on_each_pair's_order": {"agree": 10, "disagree": 0}, "mean_difference": 0.054, "mean_absolute_difference_as_percent_of_the_mean_size": 13.7, "mean_absolute_difference_in_changes_between_members_as_percent_of_their_mean_size": 10.4}, "RPBE against r²SCAN+rVV10": {"on_each_member's_sign": {"agree": 4, "disagree": 1}, "on_each_pair's_order": {"agree": 7, "disagree": 0, "too_close_to_tell": 3}, "mean_difference": 0.978, "mean_absolute_difference_as_percent_of_the_mean_size": 202.9, "mean_absolute_difference_in_changes_between_members_as_percent_of_their_mean_size": 12.4}, "CCSD(T) on a cluster against r²SCAN+rVV10": {"on_each_member's_sign": {"agree": 4, "disagree": 0}, "on_each_pair's_order": {"agree": 6, "disagree": 0}, "mean_difference": 0.128, "mean_absolute_difference_as_percent_of_the_mean_size": 21.8, "mean_absolute_difference_in_changes_between_members_as_percent_of_their_mean_size": 4.3}}}, {"quantity": "the adsorption energy, in eV", "methods_and_checks": [{"for": ["Si(100)-(2×1), with one H on each dimer atom"], "about": "Plane-wave PAW DFT on slabs in the DFT code, with no zero-point terms. A learned potential proposed the structures, r²SCAN+rVV10 converged them, and any other method is a single point on those. This sort of step hasn't been checked against measurements. Where 17 of our saddles' energies from the gas were set against experiments, mostly for small molecules on silicon and metals, r²SCAN+rVV10 was off by 0.38 eV on average (70% of their mean size), and too low in 16. On the same structures the error was 0.30 eV (55%) in rev-vdW-DF2, 0.28 eV (51%) in RPBE. RPBE has no dispersion term, so can put a state that dispersion binds, as it does a large adsorbed molecule, far too high. The methods' agreement is therefore also counted without it. A value “on a cluster” is a hybrid's on the slab, corrected to the named method on a cluster that is cut from it, and so isn't independent of that hybrid's."}, {"for": ["amorphous SiO₂ with 4.1 OH per nm²", "α-cristobalite SiO₂(101) with 4.9 single silanols per nm²", "β-Si₃N₄(0001) with 6.0 NH₂ and 6.0 NH per nm²"], "about": "Plane-wave PAW DFT on slabs in the DFT code, with no zero-point terms. A learned potential proposed the structures, r²SCAN+rVV10 converged them, and any other method is a single point on those. This sort of step missed our check against measurements. Against 4 measured apparent activation energies, of silanes with silica's OH and of water with Al–CH₃, with zero-point terms added, r²SCAN+rVV10 was off by 0.27 eV on average (31% of their mean size), and too low in 2. On the same structures the error was 0.26 eV (30%) in HSE06-D3(BJ), 0.28 eV (33%) in rev-vdW-DF2, 0.48 eV (56%) in RPBE. Of 5 differences over 0.3 eV between those cases, r²SCAN+rVV10 had the right sign in 3, and was off by 0.45 eV (55%) on average. One reference was measured in supercritical CO₂, and one is our slope through two measured rates. No barrier of a metal precursor, or on a nitride, was checked. As a rough test of energies, one molecule's ligand exchanges in r²SCAN+rVV10 released this share of a whole cycle's measured heat, which includes the film's condensation: 72% for Al₂O₃. RPBE has no dispersion term, so can put a state that dispersion binds, as it does a large adsorbed molecule, far too high. The methods' agreement is therefore also counted without it. A value “on a cluster” is a hybrid's on the slab, corrected to the named method on a cluster that is cut from it, and so isn't independent of that hybrid's."}, {"for": ["hydroxylated α-Al₂O₃(0001), with 15.3 bridging OH per nm²"], "about": "Plane-wave PAW DFT on slabs in the DFT code, with no zero-point terms. A learned potential proposed the structures, r²SCAN+rVV10 converged them, and any other method is a single point on those. This sort of step missed our check against measurements. Against 4 measured apparent activation energies, of silanes with silica's OH and of water with Al–CH₃, with zero-point terms added, r²SCAN+rVV10 was off by 0.27 eV on average (31% of their mean size), and too low in 2. On the same structures the error was 0.26 eV (30%) in HSE06-D3(BJ), 0.28 eV (33%) in rev-vdW-DF2, 0.48 eV (56%) in RPBE. Of 5 differences over 0.3 eV between those cases, r²SCAN+rVV10 had the right sign in 3, and was off by 0.45 eV (55%) on average. One reference was measured in supercritical CO₂, and one is our slope through two measured rates. No barrier of a metal precursor, or on a nitride, was checked. As a rough test of energies, one molecule's ligand exchanges in r²SCAN+rVV10 released this share of a whole cycle's measured heat, which includes the film's condensation: 72% for Al₂O₃. RPBE has no dispersion term, so can put a state that dispersion binds, as it does a large adsorbed molecule, far too high. The methods' agreement is therefore also counted without it."}], "members": [{"member": "Si(100)-(2×1), with one H on each dimer atom", "r²SCAN+rVV10": -0.28, "CCSD(T) on a cluster": -0.35, "HSE06-D3(BJ)": -0.42, "rev-vdW-DF2": -0.29, "RPBE": 0.24, "ωB97M-V": -0.36}, {"member": "amorphous SiO₂ with 4.1 OH per nm²", "note": "It lies at whichever site of one amorphous patch its own search chose, so a difference from another member can be that of their sites.", "r²SCAN+rVV10": -0.63, "CCSD(T) on a cluster": -0.68, "HSE06-D3(BJ)": -0.78, "rev-vdW-DF2": -0.58, "RPBE": 0.32, "ωB97M-V": -0.68}, {"member": "hydroxylated α-Al₂O₃(0001), with 15.3 bridging OH per nm²", "r²SCAN+rVV10": -0.45, "HSE06-D3(BJ)": -0.57, "rev-vdW-DF2": -0.41, "RPBE": 0.22, "ωB97M-V": -0.5}, {"member": "α-cristobalite SiO₂(101) with 4.9 single silanols per nm²", "r²SCAN+rVV10": -0.42, "CCSD(T) on a cluster": -0.45, "HSE06-D3(BJ)": -0.54, "rev-vdW-DF2": -0.38, "RPBE": 0.2, "ωB97M-V": -0.46}, {"member": "β-Si₃N₄(0001) with 6.0 NH₂ and 6.0 NH per nm²", "note": "Its own record lists a doubt. A deeper minimum, in which a bond had already parted, isn't counted.", "r²SCAN+rVV10": -0.63, "CCSD(T) on a cluster": -0.69, "HSE06-D3(BJ)": -0.73, "rev-vdW-DF2": -0.51, "RPBE": 0.4, "ωB97M-V": -0.72}], "agreement": {"margin": 0.03, "all methods but CCSD(T) on a cluster and RPBE": {"on_each_member's_sign": {"agree": 5, "disagree": 0}, "on_each_pair's_order": {"agree": 8, "disagree": 1, "too_close_to_tell": 1}}, "all methods": {"on_each_member's_sign": {"agree": 0, "disagree": 5}, "on_each_pair's_order": {"agree": 1, "disagree": 7, "too_close_to_tell": 2}}, "HSE06-D3(BJ) against r²SCAN+rVV10": {"on_each_member's_sign": {"agree": 5, "disagree": 0}, "on_each_pair's_order": {"agree": 8, "disagree": 0, "too_close_to_tell": 2}, "mean_difference": -0.126, "mean_absolute_difference_as_percent_of_the_mean_size": 26.1, "mean_absolute_difference_in_changes_between_members_as_percent_of_their_mean_size": 13.2}, "rev-vdW-DF2 against r²SCAN+rVV10": {"on_each_member's_sign": {"agree": 5, "disagree": 0}, "on_each_pair's_order": {"agree": 8, "disagree": 0, "too_close_to_tell": 2}, "mean_difference": 0.048, "mean_absolute_difference_as_percent_of_the_mean_size": 10.8, "mean_absolute_difference_in_changes_between_members_as_percent_of_their_mean_size": 29.7}, "ωB97M-V against r²SCAN+rVV10": {"on_each_member's_sign": {"agree": 5, "disagree": 0}, "on_each_pair's_order": {"agree": 8, "disagree": 0, "too_close_to_tell": 2}, "mean_difference": -0.062, "mean_absolute_difference_as_percent_of_the_mean_size": 12.9, "mean_absolute_difference_in_changes_between_members_as_percent_of_their_mean_size": 14.3}, "RPBE against r²SCAN+rVV10": {"on_each_member's_sign": {"agree": 0, "disagree": 5}, "on_each_pair's_order": {"agree": 1, "disagree": 6, "too_close_to_tell": 3}, "mean_difference": 0.758, "mean_absolute_difference_as_percent_of_the_mean_size": 157.3, "mean_absolute_difference_in_changes_between_members_as_percent_of_their_mean_size": 148.4}, "CCSD(T) on a cluster against r²SCAN+rVV10": {"on_each_member's_sign": {"agree": 4, "disagree": 0}, "on_each_pair's_order": {"agree": 5, "disagree": 0, "too_close_to_tell": 1}, "mean_difference": -0.0525, "mean_absolute_difference_as_percent_of_the_mean_size": 10.7, "mean_absolute_difference_in_changes_between_members_as_percent_of_their_mean_size": 10.3}}}, {"quantity": "the reaction energy, in eV", "methods_and_checks": [{"for": ["Si(100)-(2×1), with one H on each dimer atom"], "about": "Plane-wave PAW DFT on slabs in the DFT code, with no zero-point terms. A learned potential proposed the structures, r²SCAN+rVV10 converged them, and any other method is a single point on those. This sort of step hasn't been checked against measurements. Where 17 of our saddles' energies from the gas were set against experiments, mostly for small molecules on silicon and metals, r²SCAN+rVV10 was off by 0.38 eV on average (70% of their mean size), and too low in 16. On the same structures the error was 0.30 eV (55%) in rev-vdW-DF2, 0.28 eV (51%) in RPBE. RPBE has no dispersion term, so can put a state that dispersion binds, as it does a large adsorbed molecule, far too high. The methods' agreement is therefore also counted without it. A value “on a cluster” is a hybrid's on the slab, corrected to the named method on a cluster that is cut from it, and so isn't independent of that hybrid's."}, {"for": ["amorphous SiO₂ with 4.1 OH per nm²", "α-cristobalite SiO₂(101) with 4.9 single silanols per nm²", "β-Si₃N₄(0001) with 6.0 NH₂ and 6.0 NH per nm²"], "about": "Plane-wave PAW DFT on slabs in the DFT code, with no zero-point terms. A learned potential proposed the structures, r²SCAN+rVV10 converged them, and any other method is a single point on those. This sort of step missed our check against measurements. Against 4 measured apparent activation energies, of silanes with silica's OH and of water with Al–CH₃, with zero-point terms added, r²SCAN+rVV10 was off by 0.27 eV on average (31% of their mean size), and too low in 2. On the same structures the error was 0.26 eV (30%) in HSE06-D3(BJ), 0.28 eV (33%) in rev-vdW-DF2, 0.48 eV (56%) in RPBE. Of 5 differences over 0.3 eV between those cases, r²SCAN+rVV10 had the right sign in 3, and was off by 0.45 eV (55%) on average. One reference was measured in supercritical CO₂, and one is our slope through two measured rates. No barrier of a metal precursor, or on a nitride, was checked. As a rough test of energies, one molecule's ligand exchanges in r²SCAN+rVV10 released this share of a whole cycle's measured heat, which includes the film's condensation: 72% for Al₂O₃. RPBE has no dispersion term, so can put a state that dispersion binds, as it does a large adsorbed molecule, far too high. The methods' agreement is therefore also counted without it. A value “on a cluster” is a hybrid's on the slab, corrected to the named method on a cluster that is cut from it, and so isn't independent of that hybrid's."}, {"for": ["hydroxylated α-Al₂O₃(0001), with 15.3 bridging OH per nm²"], "about": "Plane-wave PAW DFT on slabs in the DFT code, with no zero-point terms. A learned potential proposed the structures, r²SCAN+rVV10 converged them, and any other method is a single point on those. This sort of step missed our check against measurements. Against 4 measured apparent activation energies, of silanes with silica's OH and of water with Al–CH₃, with zero-point terms added, r²SCAN+rVV10 was off by 0.27 eV on average (31% of their mean size), and too low in 2. On the same structures the error was 0.26 eV (30%) in HSE06-D3(BJ), 0.28 eV (33%) in rev-vdW-DF2, 0.48 eV (56%) in RPBE. Of 5 differences over 0.3 eV between those cases, r²SCAN+rVV10 had the right sign in 3, and was off by 0.45 eV (55%) on average. One reference was measured in supercritical CO₂, and one is our slope through two measured rates. No barrier of a metal precursor, or on a nitride, was checked. As a rough test of energies, one molecule's ligand exchanges in r²SCAN+rVV10 released this share of a whole cycle's measured heat, which includes the film's condensation: 72% for Al₂O₃. RPBE has no dispersion term, so can put a state that dispersion binds, as it does a large adsorbed molecule, far too high. The methods' agreement is therefore also counted without it."}], "members": [{"member": "Si(100)-(2×1), with one H on each dimer atom", "r²SCAN+rVV10": 0.6, "CCSD(T) on a cluster": 0.5, "HSE06-D3(BJ)": 0.33, "rev-vdW-DF2": 0.5, "RPBE": 0.93, "ωB97M-V": 0.55}, {"member": "amorphous SiO₂ with 4.1 OH per nm²", "note": "It lies at whichever site of one amorphous patch its own search chose, so a difference from another member can be that of their sites.", "r²SCAN+rVV10": -0.56, "HSE06-D3(BJ)": -0.62, "rev-vdW-DF2": -0.51, "RPBE": -0.04, "ωB97M-V": -0.6}, {"member": "hydroxylated α-Al₂O₃(0001), with 15.3 bridging OH per nm²", "r²SCAN+rVV10": -0.51, "HSE06-D3(BJ)": -0.66, "rev-vdW-DF2": -0.46, "RPBE": 0.3, "ωB97M-V": -0.6}, {"member": "α-cristobalite SiO₂(101) with 4.9 single silanols per nm²", "r²SCAN+rVV10": -0.4, "CCSD(T) on a cluster": -0.49, "HSE06-D3(BJ)": -0.48, "rev-vdW-DF2": -0.34, "RPBE": -0.04, "ωB97M-V": -0.44}, {"member": "β-Si₃N₄(0001) with 6.0 NH₂ and 6.0 NH per nm²", "note": "Its own record lists a doubt. A deeper minimum, in which a bond had already parted, isn't counted.", "r²SCAN+rVV10": -0.16, "CCSD(T) on a cluster": -0.27, "HSE06-D3(BJ)": -0.32, "rev-vdW-DF2": -0.15, "RPBE": 0.31, "ωB97M-V": -0.23}], "agreement": {"margin": 0.03, "all methods but CCSD(T) on a cluster and RPBE": {"on_each_member's_sign": {"agree": 5, "disagree": 0}, "on_each_pair's_order": {"agree": 9, "disagree": 1}}, "all methods": {"on_each_member's_sign": {"agree": 3, "disagree": 2}, "on_each_pair's_order": {"agree": 6, "disagree": 2, "too_close_to_tell": 2}}, "HSE06-D3(BJ) against r²SCAN+rVV10": {"on_each_member's_sign": {"agree": 5, "disagree": 0}, "on_each_pair's_order": {"agree": 9, "disagree": 1}, "mean_difference": -0.144, "mean_absolute_difference_as_percent_of_the_mean_size": 32.3, "mean_absolute_difference_in_changes_between_members_as_percent_of_their_mean_size": 18.7}, "rev-vdW-DF2 against r²SCAN+rVV10": {"on_each_member's_sign": {"agree": 5, "disagree": 0}, "on_each_pair's_order": {"agree": 10, "disagree": 0}, "mean_difference": 0.014, "mean_absolute_difference_as_percent_of_the_mean_size": 12.1, "mean_absolute_difference_in_changes_between_members_as_percent_of_their_mean_size": 13.5}, "ωB97M-V against r²SCAN+rVV10": {"on_each_member's_sign": {"agree": 5, "disagree": 0}, "on_each_pair's_order": {"agree": 9, "disagree": 0, "too_close_to_tell": 1}, "mean_difference": -0.058, "mean_absolute_difference_as_percent_of_the_mean_size": 13.0, "mean_absolute_difference_in_changes_between_members_as_percent_of_their_mean_size": 4.9}, "RPBE against r²SCAN+rVV10": {"on_each_member's_sign": {"agree": 3, "disagree": 2}, "on_each_pair's_order": {"agree": 7, "disagree": 1, "too_close_to_tell": 2}, "mean_difference": 0.498, "mean_absolute_difference_as_percent_of_the_mean_size": 111.7, "mean_absolute_difference_in_changes_between_members_as_percent_of_their_mean_size": 41.9}, "CCSD(T) on a cluster against r²SCAN+rVV10": {"on_each_member's_sign": {"agree": 3, "disagree": 0}, "on_each_pair's_order": {"agree": 3, "disagree": 0}, "mean_difference": -0.1, "mean_absolute_difference_as_percent_of_the_mean_size": 25.9, "mean_absolute_difference_in_changes_between_members_as_percent_of_their_mean_size": 2.0}}}]}